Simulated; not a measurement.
{"formula": "MgCd4Se5", "space_group": "R3m", "property": "dielectric response", "method": {"name": "r²SCAN perturbation theory for the field, and r²SCAN+rVV10 finite displacements for the vibrations, at 0 K", "program": "dft", "known_error": "In our tests against measurements, in r²SCAN, electronic permittivities of main-group and closed-shell compounds were typically 4% too high (65 crystals), and static ones under 20 were 4% off (85, mostly measured at room temperature)."}, "notes": ["In our tests on crystals that have gaps under 1.5 eV and no Pb or Bi, the electronic permittivity was up to 40% off.", "The indices and the reflectance, at normal incidence, hold well below the gap and above the vibrations, and the polarisability is by Clausius and Mossotti's relation. A single permittivity is a mean over directions, and the single index and the reflectance follow from the mean electronic permittivity. The principal indices are listed lowest first, and the birefringence is their spread.", "Tensors have x along a and y in the plane of a and b, and a Born tensor is that of the atom at its site's listed position, with a row for each direction of the field. An element's sites are numbered in the structure's order.", "The listed frequencies are harmonic, at Γ and transverse, with each degenerate set given once. Stability away from Γ wasn't calculated.", "The static permittivity is for a cell that keeps its shape, so it leaves out any part from a piezoelectric strain.", "The remaining notes are on the crystal's structure and ground state.", "The gap in r²SCAN+rVV10 is typically 20 to 30% too narrow, by our tests."], "caution": "Some of these results are doubtful; see the notes after them.", "values": {"static_permittivity": 9.05, "electronic_permittivity": 5.95, "ionic_permittivity": 3.1, "refractive_index": 2.44, "principal_refractive_indices": [2.424, 2.447, 2.447], "birefringence": 0.023, "reflectance_below_the_gap": 0.175, "electronic_polarisability_Å3_per_formula_unit": 41.5, "static_permittivity_tensor": [[9.11, 0, 0], [0, 9.11, 0], [0, 0, 8.94]], "electronic_permittivity_tensor": [[5.99, 0, 0], [0, 5.99, 0], [0, 0, 5.88]], "born_charges_e": [{"site": "Mg", "mean": 2.02, "tensor": [[1.89, 0, 0], [0, 1.89, 0], [0, 0, 2.29]]}, {"site": "Cd1", "mean": 2.16, "tensor": [[2.22, 0, 0], [0, 2.22, 0], [0, 0, 2.06]]}, {"site": "Cd2", "mean": 2.19, "tensor": [[2.23, 0, 0], [0, 2.23, 0], [0, 0, 2.1]]}, {"site": "Cd3", "mean": 2.22, "tensor": [[2.21, 0, 0], [0, 2.21, 0], [0, 0, 2.23]]}, {"site": "Cd4", "mean": 2.17, "tensor": [[2.23, 0, 0], [0, 2.23, 0], [0, 0, 2.06]]}, {"site": "Se1", "mean": -2.16, "tensor": [[-2.22, 0, 0], [0, -2.22, 0], [0, 0, -2.05]]}, {"site": "Se2", "mean": -2.06, "tensor": [[-1.94, 0, 0], [0, -1.94, 0], [0, 0, -2.29]]}, {"site": "Se3", "mean": -2.16, "tensor": [[-2.2, 0, 0], [0, -2.2, 0], [0, 0, -2.06]]}, {"site": "Se4", "mean": -2.16, "tensor": [[-2.2, 0, 0], [0, -2.2, 0], [0, 0, -2.08]]}, {"site": "Se5", "mean": -2.23, "tensor": [[-2.21, 0, 0], [0, -2.21, 0], [0, 0, -2.26]]}], "infrared_active_frequencies_cm-1": [24, 25, 31, 42, 68, 78, 118, 138, 170, 171, 174, 176, 177, 190, 195, 203, 267, 304], "permittivity_that_each_adds": [0.0, 0.0, 0.0, 0.05, 0.0, 0.01, 0.0, 0.12, 1.67, 0.02, 0.01, 0.72, 0.0, 0.02, 0.02, 0.0, 0.33, 0.14], "other_optical_frequencies_cm-1": [], "highest_polar_longitudinal_frequency_cm-1": 318}, "structure": {"cell": {"a": 4.292, "c": 52.504}, "sites": [["Mg", "3a", 0, 0, 0], ["Cd", "3a", 0, 0, 0.1998], ["Cd", "3a", 0, 0, 0.3982], ["Cd", "3a", 0, 0, 0.6005], ["Cd", "3a", 0, 0, 0.7991], ["Se", "3a", 0, 0, 0.1495], ["Se", "3a", 0, 0, 0.3478], ["Se", "3a", 0, 0, 0.5503], ["Se", "3a", 0, 0, 0.7488], ["Se", "3a", 0, 0, 0.9512]], "relaxed_in": "r²SCAN+rVV10", "starting_structure": "a calculated one from the Alexandria database"}, "ground_state": {"method": "r²SCAN+rVV10", "program": "dft", "energy_above_hull_meV_per_atom": 7, "magnetic_order": "none"}, "notes_on_the_results": {"notes": ["The least direct gap is only 1.28 eV in r²SCAN+rVV10, whose gaps are usually too narrow, so the electronic permittivity and the figures that grow with it may be too large. In our tests r²SCAN's ε∞ was 7% above measurement in GaAs, but 29% in Cu₂O, whose band edge has d states.", "Of the 3.10 that the ions add to the mean permittivity, 1.67 comes from the vibration at 170 cm⁻¹ (kinetic energy 60% Se and 40% Cd), 0.72 from that at 176 cm⁻¹ (66% Se and 32% Cd) and 0.33 from that at 267 cm⁻¹ (76% Mg and 24% Se). The lowest vibration that adds 0.1 or more is at 138 cm⁻¹ (57% Se and 35% Cd), and adds 0.12. The polar vibrations' mean frequency, weighted by what each adds and taken over inverse squares, is 179 cm⁻¹. That leaves out those under 138 cm⁻¹, which together add only 0.06.", "The lowest optical vibration's kinetic energy is 62% Cd and 38% Se, and the highest one's 82% Mg and 17% Se."]}, "run_times": {"this_property": ["r²SCAN+rVV10 finite-difference Γ-point phonons with their ground state (10 atoms, 100 k-points): 87 s on 16 vCPUs (AMD EPYC).", "r²SCAN DFPT permittivity and Born charges with their ground state (10 atoms, 100 k-points, 675-point k-mesh for the density and further k-points of its own for the field's response): 94 s on 16 vCPUs (AMD EPYC).", "Together these used 48 vCPU-minutes."]}}